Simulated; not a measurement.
{"formula": "K6O(PO4)Cl", "space_group": "F-43m", "property": "relaxed structure and formation energy", "method": {"name": "r²SCAN", "program": "dft", "known_error": "On oxides and halides in our tests, it missed measured formation enthalpies by 0.07 eV per atom and volumes by 1% on average. Its competing phases and elements may have used any of our builds. Put on one zero, their energies agreed within 0.13 meV per atom in nine of ten, but about one magnetic run in fifty ended in another state."}, "notes": ["A learned potential took the relaxation's first steps, and DFT finished it. No distortion of lower symmetry was looked for, except any that an order of spins or orbitals brings, so the crystal may be unstable against one.", "The hull is built from a list of measured and predicted phases of these elements, in the same method. Most of those were relaxed by a learned potential and then loosely by DFT, which in a few left the potential's cell as it was.", "A label such as O1 counts that element's sites, in the structure's order.", "The formation energy is relative to bcc K, black P (measured enthalpies usually start from red P or else from white P, which lies higher), O₂ molecules and Cl₂ molecules.", "Our list of phases has no other structure of this formula, so none was compared.", "The gap in r²SCAN is typically 20 to 30% too narrow, by our tests."], "values": {"formation_energy_eV_per_atom": -2.021, "energy_above_hull_meV_per_atom": 66, "cohesive_energy_eV_per_atom": 3.87, "band_gap_eV": 2.38, "gap_is_direct": false, "least_direct_gap_eV": 2.42, "density_g_per_cm3": 2.19, "volume_Å3_per_atom": 22.19, "magnetic_order": "none", "dimensions_of_bonding": 3, "is_polar": false, "nearest_neighbours_Å": {"P–O": 1.55, "K–O": 2.51, "K–Cl": 3.71}, "neighbours": {"K": "3 O (1 at 2.51 and 2 at 2.64 Å), 4 K at 3.55 Å and 2 Cl at 3.71 Å", "P": "4 O at 1.55 Å", "O1": "6 K at 2.51 Å", "O2": "1 P at 1.55 Å and 3 K at 2.64 Å", "Cl": "12 K at 3.71 Å"}, "shortest_distances_of_other_pairs_Å": {"K–P": 3.71}, "lowest_mixture_of_other_formulas": [{"formula": "K3PO4", "space_group": "Pnma", "share_of_atoms": 0.615, "formation_energy_eV_per_atom": -2.393, "structure_is_from": "the Materials Project"}, {"formula": "K2O", "space_group": "Fm-3m", "share_of_atoms": 0.231, "formation_energy_eV_per_atom": -1.167, "structure_is_from": "the Materials Project"}, {"formula": "KCl", "space_group": "Fm-3m", "share_of_atoms": 0.154, "formation_energy_eV_per_atom": -2.238, "structure_is_from": "the Materials Project"}], "energy_above_that_mixture_meV_per_atom": 66}, "structure": {"cell": {"a": 10.489}, "sites": [["K", "24f", 0.2395, 0, 0], ["P", "4c", 0.25, 0.25, 0.25], ["O", "4a", 0, 0, 0], ["O", "16e", 0.3356, 0.3356, 0.3356], ["Cl", "4d", 0.75, 0.75, 0.75]], "relaxed_in": "r²SCAN", "before_relaxation": {"source": "a calculated one, made by putting other elements into a structure from the Materials Project or the Crystallography Open Database and relaxing it with the learned potential PET-OMat", "space_group": "F-43m", "cell": {"a": 10.636}, "sites": [["K", "24f", 0.2391, 0, 0], ["P", "4c", 0.25, 0.25, 0.25], ["O", "4a", 0, 0, 0], ["O", "16e", 0.3353, 0.3353, 0.3353], ["Cl", "4d", 0.75, 0.75, 0.75]]}}, "notes_on_the_results": {"notes": ["No moments survive from a start with parallel spins.", "The band gap is indirect, from L to Γ. The least direct gap lies at Γ."]}, "run_times": {"relaxation_and_ground_state": ["The learned potential PET-MAD, first guess at the structure, which DFT may not use (13 atoms): 16 s on 4 vCPUs (Intel Xeon).", "r²SCAN single point (13 atoms, 3×3×3 k-mesh, spin-polarised): 15 s on 4 vCPUs (Intel Xeon).", "r²SCAN relaxation, 2 runs (13 atoms): 10 s (3×3×3 k-mesh, 5 steps) and 13 s (5×5×5 k-mesh, 2 steps) on 4 vCPUs.", "r²SCAN single point with band energies, 2 runs (13 atoms, 3×3×3 k-mesh): 5 s (bands at 13 k-points) and 23 s (bands at 21 k-points) on 4 vCPUs.", "Together these used 5.5 vCPU-minutes."]}}